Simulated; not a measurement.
{"formula": "C4H8Cl2GeO2", "space_group": "C2/c", "property": "large polarons", "method": {"name": "r²SCAN+rVV10, by Fröhlich's model and Feynman's solution of it, from the band masses, the Born charges and the vibrations at Γ, with the response to a field in r²SCAN", "program": "dft", "known_error": "In our tests on six simple semiconductors and halides, the electrons' coupling lay within 20% of the value that follows from measurements in five (listed by Devreese, arXiv:cond-mat/0004497) and was half of it in CuCl (whose measured phonon we took from memory), and holes, edges of d or f bands and compounds of Pb, Bi or Po weren't tested."}, "notes": ["Masses are in electron masses, at the polar phonons' energy from each band edge, and α is the Fröhlich coupling. The model leaves out short-range forces, which can trap a carrier whatever its α.", "Here k is in the reciprocal vectors of the cell that is given.", "The remaining notes are on the crystal's structure and ground state.", "The gap in r²SCAN+rVV10 is typically 20 to 30% too narrow, by our tests."], "caution": "Some of these results are doubtful; see the notes after them.", "values": {"electron_frohlich_coupling": 4.46, "electron_polaron_binding_meV": 125, "electron_polaron_mass_m_e": null, "hole_frohlich_coupling": 5.54, "hole_polaron_binding_meV": null, "hole_polaron_mass_m_e": null, "mean_longitudinal_polar_phonon_meV": 26}, "structure": {"cell": {"a": 7.521, "b": 11.63, "c": 8.576, "beta": 96.42}, "sites": [["Ge", "4e", 0, 0.0234, 0.25], ["H", "8f", 0.1211, 0.3599, 0.9066], ["H", "8f", 0.1205, 0.4313, 0.4075], ["H", "8f", 0.1636, 0.2899, 0.7294], ["H", "8f", 0.1636, 0.3603, 0.2314], ["C", "8f", 0.0984, 0.3631, 0.7784], ["C", "8f", 0.0984, 0.434, 0.2791], ["O", "8f", 0.1817, 0.4645, 0.7239], ["Cl", "8f", 0.0173, 0.1592, 0.4465]], "relaxed_in": "r²SCAN+rVV10", "starting_structure": "a measured one from the Crystallography Open Database"}, "ground_state": {"method": "r²SCAN+rVV10", "program": "dft", "energy_above_hull_meV_per_atom": 179, "magnetic_order": "none"}, "notes_on_the_results": {"notes": ["ε∞ is 2.92 and ε₀ is 5.65, and 1/ε∞ − 1/ε₀, as a mean over directions, is 0.158. The longitudinal polar modes that screen most lie between 14 and 42 meV. One mean stands for them only roughly.", "Electrons, at a point near k = (0.49, 0, 0.17): the conductivity mass is 1.2, and α uses ⟨√m⟩² = 1.5. Summed over the polar modes, α is 4.46, and with a mean phonon of 26 meV the length √(ħ/2mω) is 9.7 Å. The polaron is bound by 125 meV, and its mass is 10. With the band's anisotropy, the coupling is taken to add to the polaron's mass as α = 6.25 would in a round band. By direction and band, the masses run from about 0.56 to 3.3 or more, so one mass stands for them only roughly. The polaron's mass counts as no value, since at so strong a coupling it rises steeply with any error in α, and the carrier may trap itself.", "Holes, at a point near k = (0.01, 1, 0.46): the conductivity mass is 2.1, and α uses ⟨√m⟩² = 2.3, over 2 bands. Summed over the polar modes, α is 5.54, and with a mean phonon of 26 meV the length √(ħ/2mω) is 8.0 Å. The polaron is bound by 159 meV, and its mass is 24. With the band's anisotropy, the coupling is taken to add to the polaron's mass as α = 6.70 would in a round band. The bands' mixing, which is left out, would make the polaron heavier. By direction and band, the masses run from about 0.72 to 5.8 or more, so one mass stands for them only roughly. The polaron's binding and mass count as no value, since so strongly coupled a carrier may well trap itself and hop, which a large polaron's model doesn't describe.", "The lowest vibration at Γ, at 31 cm⁻¹, is too near zero to tell whether the crystal would distort."]}, "run_times": {"this_property": ["r²SCAN+rVV10 finite-difference Γ-point phonons with their ground state (34 atoms, 24 k-points): 2.1 min on 16 vCPUs (AMD EPYC).", "r²SCAN DFPT permittivity and Born charges with their ground state (34 atoms, 24 k-points, further k-points of its own for the field's response): 11 s on 16 vCPUs (AMD EPYC).", "r²SCAN+rVV10 single point with band energies, 2 runs (34 atoms, 24 k-points): 18 s (bands at 197 k-points) and 26 s (bands at 393 k-points) on 16 vCPUs.", "r²SCAN+rVV10 single point with band energies, 2 runs (34 atoms, 24 k-points, bands at 1 k-point): 9 to 13 s each on 4 vCPUs (AMD EPYC).", "Together these used 50 vCPU-minutes."]}}